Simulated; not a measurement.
{"formula": "FeTiO3", "space_group": "Pnma", "property": "effective masses", "method": {"name": "r²SCAN+U without spin–orbit coupling or phonons, as the bare bands' conductivity masses, averaged over each edge's carriers at 300 K", "program": "The DFT code and BoltzTraP2 26.3.1"}, "notes": ["A carrier's mass is the harmonic mean over directions.", "The distance to the next band is the least at one k-point, among the states within 0.1 eV of the edge.", "The moments are held in their order, which a real crystal may have lost at 300 K. Another order, even of nearly the same energy, can halve or double a heavy mass.", "Values are capped at 50 mₑ. A heavier mass is only rough, and the interpolation's noise can make it far too light.", "These masses can depend strongly on the U, and with the same U two codes differed by a quarter in one of our tests. Real carriers in such a crystal may hop as small polarons, which are left out.", "Coordinates of k are in the reciprocal axes of the conventional cell.", "The remaining notes are on the crystal's structure and ground state.", "In our tests on oxides, the gap in r²SCAN with a U missed measured ones by 0.5 eV on average, and was about as often too wide as too narrow.", "r²SCAN+U can choose the wrong magnetic order, or give one to a crystal that really has none."], "caution": "Some of these results are doubtful; see the notes after them.", "values": {"electron_mass_mₑ": 1.5, "electron_masses_by_direction_mₑ": {"along b": 1.3, "along c": 1.6, "along a": 1.7}, "electron_density_of_states_mass_mₑ": 3.3, "effective_density_of_conduction_states_at_300_K_per_cm3": 1.5e+20, "conduction_bottom_at": "zone-boundary point k = (0.5, 0, 0.5)", "distance_to_the_next_conduction_band_of_its_spin_eV": 0.0, "hole_mass_mₑ": 36, "hole_masses_by_direction_mₑ": {"along b": 24, "along c": 30, "along a": "over 50"}, "hole_density_of_states_mass_mₑ": 24, "effective_density_of_valence_states_at_300_K_per_cm3": 3e+21, "valence_top_at": "near k = (0.5, 0, 0.2)", "distance_to_the_next_valence_band_of_its_spin_eV": 0.0}, "structure": {"cell": {"a": 5.224, "b": 7.477, "c": 5.193}, "sites": [["Fe", "4c", 0.0374, 0.25, 0.5108], ["Ti", "4a", 0, 0, 0], ["O", "4c", 0.4395, 0.25, 0.6056], ["O", "8d", 0.1794, 0.5573, 0.6743]], "relaxed_in": "r²SCAN+U (U = 2.5 eV on Fe and 1.4 eV on Ti)", "starting_structure": "a calculated one from the Open Quantum Materials Database"}, "ground_state": {"method": "r²SCAN+U", "program": "dft", "energy_above_hull_meV_per_atom": 63, "magnetic_order": "antiferromagnetic"}, "notes_on_the_results": {"notes": ["Two bands of one spin meet at the conduction bottom.", "Holes, whose edge lies at a point near k = (0.5, 0, 0.2): 23.9 mₑ along b, 29.9 along c and 120 along a, with a harmonic mean of 35.7. Their density-of-states mass, with all bands and valleys, is 24.3 mₑ. At the edge's own wavevector, the next band of its spin lies 0.12 eV lower. Among the states within 0.1 eV of the edge, that vertical distance falls to zero.", "The remaining notes are on the crystal's structure and ground state.", "The crystal lies 63 meV per atom above another structure of this formula, one from the Materials Project in space group P-1."], "on_the_method": {"known_error": "We have no test on magnets or on bands as narrow as its holes', whose masses depend strongly on the functional and the U, and whose real carriers often hop as small polarons."}}, "run_times": {"this_property": ["r²SCAN+U single point with band energies, 7 runs (20 atoms, 200 k-points, spin-polarised): from 24 s (bands at 2 k-points) to 76 s (bands at 320 k-points) on 16 vCPUs (AMD EPYC), summing to 6.0 min.", "BoltzTraP2, band interpolation and Boltzmann transport (20 atoms, 12 bands, 611 irreducible k-points): 29 s on 4 vCPUs (AMD EPYC).", "Together these used 98 vCPU-minutes."]}}